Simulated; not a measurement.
{"formula": "Y4C2SbS", "space_group": "P-6m2", "property": "Bader charges", "method": {"name": "r²SCAN, with Bader's analysis of the density", "program": "our DFT code", "known_error": "In our tests on over 100 crystals, our DFT code's and VASP's mean charges of an element differed by 0.01 e in the median, and by about 0.3 e at most, in perchlorates, where our DFT code's match a calculation with all the electrons."}, "notes": ["Sites are numbered by element in the order of the structure's list, and are given only where an element's atoms differ by 0.05 e or more.", "A Bader charge is not an oxidation state: in a salt it's usually smaller, and in an alloy it also counts how the atoms share the space.", "Our own script averages the atoms' charges, and gives any maximum of the density on a bond between two like atoms of a non-metal or metalloid to those atoms.", "Electrons between the atoms, as in an electride, count as an atom's unless the density has a maximum there.", "The values leave out spin–orbit coupling."], "structure": {"cell": {"a": 3.7, "c": 13.945}, "sites": [["Y", "2g", 0, 0, 0.3654], ["Y", "2h", "1/3", "2/3", 0.174], ["C", "2i", "2/3", "1/3", 0.268], ["Sb", "1a", 0, 0, 0], ["S", "1d", "1/3", "2/3", 0.5]], "relaxed_in": "r²SCAN", "starting_structure": "a calculated one from the Open Quantum Materials Database"}, "values": {"mean_charges_e": {"Y": 1.81, "C": -2.3, "Sb": -1.17, "S": -1.47}, "charges_of_unlike_sites_e": {"Y1": 1.87, "Y2": 1.75}, "mean_basin_volumes_Å3": {"Y": 14.9, "C": 21.0, "Sb": 36.9, "S": 26.9}}, "ground_state": {"method": "r²SCAN", "program": "our DFT code", "energy_above_hull_meV_per_atom": 75, "magnetic_order": "none"}, "run_times": {"this_property": ["Our DFT code, r²SCAN single point with Bader charges (8 atoms, 676 k-points): 19 s on 4 vCPUs (AMD EPYC)."]}}